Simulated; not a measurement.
{"formula": "Na4Ni(P2O7)F2", "space_group": "Imma", "property": "band gap", "method": {"name": "HSE06, without phonons or spin–orbit coupling", "program": "dft", "known_error": "In our tests on 44 magnetic insulators of 3d metals, HSE06 missed the measured gap, mostly an edge of absorption, by 0.7 eV on average, and was usually too wide."}, "notes": ["Excitations within a partly filled d shell can absorb light far below this gap.", "Coordinates of k are in the reciprocal axes of the conventional cell.", "The remaining notes are on the crystal's structure and ground state.", "r²SCAN+U can choose the wrong magnetic order, or give one to a crystal that really has none."], "values": {"band_gap_eV": 6.04, "gap_type": "indirect", "valence_top_at": "zone-boundary point k = (0, 1, 0)", "conduction_bottom_at": "Γ", "least_direct_gap_eV": 6.08, "least_direct_gap_at": "Γ", "sizes_of_the_largest_moments_within_atomic_spheres_μB": {"Ni": 1.73}}, "structure": {"cell": {"a": 7.035, "b": 14.954, "c": 7.759}, "sites": [["Na", "8g", 0.25, 0.0167, 0.25], ["Na", "8h", 0, 0.1389, 0.9513], ["Ni", "4c", 0.25, 0.25, 0.25], ["P", "8h", 0, 0.1524, 0.5311], ["O", "4e", 0, 0.25, 0.6291], ["O", "8h", 0, 0.0847, 0.6745], ["O", "16j", 0.1803, 0.1495, 0.422], ["F", "4a", 0, 0, 0], ["F", "4e", 0, 0.25, 0.1329]], "relaxed_in": "r²SCAN+U (U = 2.4 eV on Ni)", "starting_structure": "a calculated one from the Materials Project"}, "ground_state": {"method": "r²SCAN+U", "program": "dft", "energy_above_hull_meV_per_atom": 0, "band_gap_eV": 4.86, "magnetic_order": "antiferromagnetic"}, "run_times": {"this_property": ["HSE06 single point with band energies (32 atoms, 16 k-points, bands at 3 k-points, spin-polarised): 79 s on 16 vCPUs (AMD EPYC)."]}}